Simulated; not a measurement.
{"formula": "Y4PdGe3", "space_group": "Pmm2", "property": "electric field gradients and quadrupole couplings", "method": {"name": "r²SCAN", "program": "our DFT code", "known_error": "In our tests on 74 crystals, 83 quadrupole couplings of various elements lay typically 10% from the measured ones, and within 25% four times in five, though small ones can be far off."}, "notes": ["The gradients are for atoms at rest. Vzz is the tensor's principal value of largest size. A coupling is the size of eQVzz/h, for the isotope's tabulated quadrupole moment Q (Stone, IAEA, INDC(NDS)-0833, 2021). A site's number counts its element's sites in the structure's order.", "The gradient at Pd is what is left of large parts that cancel. In our repeats of gradients over 0.3 × 10²¹ V/m² that passed our other checks, our DFT code's and VASP's sizes differed by over a quarter at 3 of 36 sites of Pd and 12 of 55 of Pt."], "caution": "Some of these results are doubtful; see the notes after them.", "structure": {"cell": {"a": 4.062, "b": 4.169, "c": 10.841}, "sites": [["Y", "1a", 0, 0, 0], ["Y", "1b", 0, 0.5, 0.4973], ["Y", "1c", 0.5, 0, 0.7211], ["Y", "1d", 0.5, 0.5, 0.225], ["Pd", "1a", 0, 0, 0.2778], ["Ge", "1b", 0, 0.5, 0.7752], ["Ge", "1c", 0.5, 0, 0.4454], ["Ge", "1d", 0.5, 0.5, 0.9414]], "relaxed_in": "r²SCAN", "starting_structure": "a calculated one from the Alexandria database"}, "values": {"sites": {"Y1": {"Vzz_1e21_V_per_m2": -2.4, "asymmetry": 0.57}, "Y2": {"Vzz_1e21_V_per_m2": 5.0, "asymmetry": 0.13}, "Y3": {"Vzz_1e21_V_per_m2": 1.09, "asymmetry": 0.49}, "Y4": {"Vzz_1e21_V_per_m2": 3.05, "asymmetry": 0.56}, "Pd": {"Vzz_1e21_V_per_m2": 10.7, "asymmetry": 0.49, "isotope": "105Pd", "quadrupole_coupling_size_MHz": 171, "highest_NQR_line_MHz": 49.1}, "Ge1": {"Vzz_1e21_V_per_m2": -11.0, "asymmetry": 0.02, "Vzz_axis": "along b", "isotope": "73Ge", "quadrupole_coupling_size_MHz": 52.3, "highest_NQR_line_MHz": 8.71}, "Ge2": {"Vzz_1e21_V_per_m2": -4.94, "asymmetry": 0.37, "Vzz_axis": "along b", "isotope": "73Ge", "quadrupole_coupling_size_MHz": 23.4, "highest_NQR_line_MHz": 3.86}, "Ge3": {"Vzz_1e21_V_per_m2": -11.0, "asymmetry": 0.1, "Vzz_axis": "along b", "isotope": "73Ge", "quadrupole_coupling_size_MHz": 52.2, "highest_NQR_line_MHz": 8.69}}}, "ground_state": {"method": "r²SCAN", "program": "our DFT code", "energy_above_hull_meV_per_atom": 70, "magnetic_order": "none"}, "notes_on_the_results": {"notes": ["By Löwdin's projections, Ge1's p orbital along the axis of Vzz holds 1.18 electrons, and the two across it 0.95 each on average; Ge2's p orbital along the axis of Vzz holds 1.15 electrons, and the two across it 1.10 each on average; Ge3's p orbital along the axis of Vzz holds 1.18 electrons, and the two across it 0.95 each on average. These counts move charge from anions to cations, so they compare only between sites with like neighbours, and to about 0.03 electron. In our tests such counts followed large changes of a gradient, but not always those of about 10%.", "At Y1, Y2, Y3, Y4 and Pd, a coarser mesh of k-points may change the gradient by up to a quarter, or by 0.04 × 10²¹ V/m² where it is small."]}, "run_times": {"this_property": ["Our DFT code, r²SCAN single point with electric field gradients, 2 runs (8 atoms): 17 s (968 k-points) and 29 s (2,250 k-points) on 16 vCPUs (AMD EPYC).", "Our DFT code, r²SCAN single point (8 atoms, 486 k-points): 46 s on 4 vCPUs (AMD EPYC).", "Together these used 15 vCPU-minutes."]}}